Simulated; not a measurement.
{"formula": "TaOIBrCl", "space_group": "C2/m", "property": "spin–orbit splittings at the band edges", "method": {"name": "r²SCAN with spin–orbit coupling", "program": "dft", "known_error": "In our tests on 11 semiconductors with no atom heavier than tellurium, r²SCAN's split-off energies were typically 5% under the measured ones (in Carrier and Wei, arXiv:cond-mat/0403409), while its gaps are usually too narrow, and its spin splittings have had only one test against measurement (Sakano et al., arXiv:1205.3005)."}, "notes": ["The bands, and so the gap, were made self-consistent with spin–orbit coupling, with no atom moved.", "The crystal has an inversion, which with time reversal keeps every level twofold, so no band's spins are split.", "The remaining notes are on the crystal's structure and ground state.", "The gap of a halide in r²SCAN+rVV10 is typically 25 to 35% too narrow, by our tests."], "structure": {"cell": {"a": 13.885, "b": 3.82, "c": 11.949, "beta": 123.07}, "sites": [["Ta", "4i", 0.1294, 0, 0.1979], ["O", "4i", 0.3805, 0, 0.8212], ["I", "4i", 0.355, 0, 0.3125], ["Br", "4i", 0.1022, 0, 0.9554], ["Cl", "4i", 0.1206, 0, 0.383]], "relaxed_in": "r²SCAN+rVV10", "starting_structure": "a calculated one from the Open Quantum Materials Database"}, "values": {"r²SCAN_gap_without_the_coupling_eV": 1.77, "r²SCAN_gap_with_the_coupling_eV": 1.68, "valence_top_at": "Γ", "conduction_bottom_at": "Γ", "valence_spin_splitting_meV": 0, "valence_spin_splitting_coefficient_α_eV_Å": 0, "conduction_spin_splitting_meV": 0, "conduction_spin_splitting_coefficient_α_eV_Å": 0}, "ground_state": {"method": "r²SCAN+rVV10", "program": "dft", "energy_above_hull_meV_per_atom": 5, "magnetic_order": "none"}, "notes_on_the_results": {"notes": ["Without the coupling, the conduction edge at Γ has three levels within 244 meV. With it, the second pair of levels there lies 137 meV higher than the first, and the third 336 meV higher. The closest fit to one threefold level has a split-off energy of 216 meV, with the reverse of the coupling's sign in p orbitals. That doesn't count as a value, since the fit misses one of the levels by 24 meV.", "Without the coupling, the valence edge isn't a threefold level that lies clear of the other bands, so it gets no split-off energy."]}, "run_times": {"this_property": ["r²SCAN single point, 2 runs (10 atoms): 11 s (36 k-points) and 14 s (144 k-points) on 4 vCPUs (Intel Xeon).", "r²SCAN single point with band energies (10 atoms, 36 k-points, bands at 98 k-points): 6 s on 16 vCPUs (Intel Xeon).", "r²SCAN single point with band energies (10 atoms, 36 k-points, bands at 5 k-points): 6 s on 4 vCPUs (Intel Xeon).", "r²SCAN+SOC single point with band energies (10 atoms, 36 k-points, with a search for the band edges over many further k-points): 7 s on 16 vCPUs (AMD EPYC).", "Together these used 5.5 vCPU-minutes."]}}